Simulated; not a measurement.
{"formula": "POCl2F", "space_group": "P2_1/c", "property": "Bader charges", "method": {"name": "r²SCAN+rVV10, with Bader's analysis of the density", "program": "our DFT code", "known_error": "In our tests on over 100 crystals, our DFT code's and VASP's mean charges of an element differed by 0.01 e in the median, and by about 0.3 e at most, in perchlorates, where our DFT code's match a calculation with all the electrons."}, "notes": ["A Bader charge is not an oxidation state: in a salt it's usually smaller, and in an alloy it also counts how the atoms share the space.", "Our own script averages the atoms' charges, and gives any maximum of the density on a bond between two like atoms of a non-metal or metalloid to those atoms.", "The remaining notes are on the crystal's structure and ground state.", "In a crystal of molecules, the gap in r²SCAN+rVV10 was typically 35 to 45% narrower than by G₀W₀ in our tests."], "structure": {"cell": {"a": 9.22, "b": 5.54, "c": 8.951, "beta": 115.46}, "sites": [["P", "4e", 0.2214, 0.1399, 0.0564], ["O", "4e", 0.2075, 0.0389, 0.1998], ["Cl", "4e", 0.1997, 0.5975, 0.3833], ["Cl", "4e", 0.4245, 0.1823, 0.608], ["F", "4e", 0.0931, 0.1688, 0.463]], "relaxed_in": "r²SCAN+rVV10", "starting_structure": "a calculated one from the Materials Project"}, "values": {"mean_charges_e": {"P": 3.48, "O": -1.46, "Cl": -0.6, "F": -0.82}, "mean_basin_volumes_Å3": {"P": 4.3, "O": 19.5, "Cl": 31.3, "F": 16.0}}, "ground_state": {"method": "r²SCAN+rVV10", "program": "our DFT code", "energy_above_hull_meV_per_atom": 11, "magnetic_order": "none"}, "run_times": {"this_property": ["Our DFT code, r²SCAN+rVV10 single point with Bader charges (20 atoms, 96 k-points): 17 s on 16 vCPUs (AMD EPYC)."]}}